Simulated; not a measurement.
{"formula": "GeIrS3", "space_group": "P2_1/m", "property": "orbital make-up of the electronic states", "method": {"name": "r²SCAN+rVV10, with Löwdin's projections of the states", "program": "our DFT code", "known_error": "In our tests on 61 crystals, our DFT code and VASP agreed within 0.05 eV on a centre and 1 point on a share nine times in ten, but another choice of orbitals often changes a share by 10 to 60% of itself, and typically moves a centre by 0.1 eV, or by 0.3 for an early metal's d and 0.7 for a metal's p."}, "notes": ["Our DFT code projects the states on free atoms' orbitals, made orthogonal by Löwdin's method, and our own script averages over energy, so counts and shares are approximate.", "A shell's centre is the mean energy of the middle 80% of its filled states, over all its element's atoms, and its marks are the means around their 10% and 90% points. Its count includes its share of the bonds, so a formally empty shell has one too.", "Energies are from the Fermi level, and states are counted down to −12 eV, or −17 for Ge 4s, Ge 4p and S 3p. A shell may have gaps between its marks, so its centre is a mean and needn't be a level. Weight in a distant band can pull a mark far out, and the centre too.", "Densities of states are of both spins, and are converged to about 5%, except beside narrow peaks and in dips. Those at the Fermi level are averaged over about 0.1 eV, so beside a steep edge they take in its tail.", "The rest of the states lies in shells that aren't named, such as most elements' outer s, or in no orbital, as between the atoms. Most metals' empty p shells aren't projected on, so their neighbours' counts and shares take in part of that weight.", "These states are calculated without spin–orbit coupling, which would split Ir 5d."], "values": {"filled_shells": {"Ge 4s": {"electrons_per_atom": 1.6, "centre_eV": -7.81, "lower_mark_eV": -14.6, "upper_mark_eV": -1.3}, "Ge 4p": {"electrons_per_atom": 2.1, "centre_eV": null, "lower_mark_eV": null, "upper_mark_eV": -1.0}, "Ir 5d": {"electrons_per_atom": 7.6, "centre_eV": -3.03, "lower_mark_eV": -6.0, "upper_mark_eV": -0.9}, "S 3p": {"electrons_per_atom": 4.4, "centre_eV": -4.06, "lower_mark_eV": -7.2, "upper_mark_eV": -1.2}}, "states_at_the_fermi_level_per_eV_per_atom": 0.25, "mean_states_per_eV_per_atom_in_ranges_from_the_fermi_level": {"−1.5 to 0 eV": 0.61, "−0.3 to 0 eV": 0.43, "0 to 0.3 eV": 0.15, "0 to 1.5 eV": 0.13}, "shares_at_the_fermi_level_percent": {"S 3p": 46, "Ir 5d": 22, "Ge 4p": 13, "Ge 4s": 12, "the rest": 7}, "states_at_the_fermi_level_per_eV_per_atom_of_its_element": {"Ge 4s": 0.15, "Ge 4p": 0.16, "Ir 5d": 0.27, "S 3p": 0.19}}, "structure": {"cell": {"a": 6.128, "b": 3.544, "c": 8.623, "beta": 91.56}, "sites": [["Ge", "2e", 0.0825, 0.25, 0.201], ["Ir", "2e", 0.4199, 0.25, 0.8254], ["S", "2e", 0.0936, 0.25, 0.6714], ["S", "2e", 0.4273, 0.25, 0.3185], ["S", "2e", 0.7099, 0.25, 0.0165]], "relaxed_in": "r²SCAN+rVV10", "starting_structure": "a calculated one from the Alexandria database"}, "ground_state": {"method": "r²SCAN+rVV10", "program": "our DFT code", "energy_above_hull_meV_per_atom": 107, "magnetic_order": "none"}, "notes_on_the_results": {"notes": ["Part of Ge 4p lies far down, among the s bands, which pull its lower mark down to −14.2 eV, and can pull its centre too, which comes out at −5.94 eV, so neither is given as a value.", "Within 1.5 eV of the Fermi level the density of states, per eV and atom and averaged over about 0.1 eV, is highest (1.08) at −1.25 eV. It stays above half of that from −2.48 to −0.78 eV, which reaches beyond those 1.5 eV. Within 1.5 eV of the Fermi level it is lowest (0.061) at the upper end of that range."]}, "run_times": {"this_property": ["Our DFT code, r²SCAN+rVV10 single point with density of states (10 atoms, 240 k-points, 1,672-point k-mesh for the density of states): 34 s on 16 vCPUs (AMD EPYC)."]}}